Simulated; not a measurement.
{"formula": "MnSbSe4", "space_group": "P2/m", "property": "lattice thermal conductivity", "of": {"temperature_K": 300}, "method": {"name": "the phonons' Boltzmann equation with three-phonon, four-phonon and isotope scattering but none by electrons or spins, and wave-like tunnelling between branches, on forces from r²SCAN+rVV10", "program": "The DFT code, phono3py 4.13 and FourPhonon 1.3, with our own scripts for the force constants", "known_error": "In our test on six metals, against the lattice's part in published calculations that have the electrons' scattering, three came within 15% and three were about 2 to 4 times too high, and four carbides and nitrides that we checked for their high values were 4 to 9 times too high."}, "notes": ["The crystal is taken as perfectly ordered, and any mixing of its elements on one kind of site, as in a solid solution, would usually lower the conductivity, and greatly if their masses differ widely.", "The conductivity is a mean over directions, for the perfect lattice as it is at 0 K, whether or not that survives to this temperature.", "The force constants were fitted to the forces in 244 randomly displaced supercells, without the long-range forces of Born charges, which need a gap.", "Across weak bonds the value is the least sure: in three layered crystals, other random supercells moved it by 11 to 24%, and the ratio of the best direction to the worst by up to 37%.", "The forces are those of the ferromagnetic state that was calculated, at 0 K. Heat that the spins carry is left out, and so is their scattering of phonons. That scattering would lower the lattice's part, above all where the spins are disordered.", "The strongest bonds set the cubic forces' share, which says little of a loosely held atom.", "The carriers' medians are weighted by the heat that each mode carries, and that of the free path needn't be the product of the other two. These medians follow whichever modes still carry the heat, so more scattering can raise them.", "The carriers' speed along a direction is only its part that way, and the figures that name no direction are of the mean.", "Branches are counted from the lowest at each wavevector.", "The phonons' mesh has 2,057 wavevectors, and a listed mode's share of the heat is that of all its equivalent wavevectors together. The modes nearest Γ also stand for the longer waves that the mesh misses, so their shares, and those of the lowest frequencies, depend on the mesh.", "Tunnelling between branches is in the conductivity, and is left out of the shares of the heat and of the medians.", "The grains' walls are taken to scatter every phonon. The values by axis within one grain include tunnelling.", "An element's sites are numbered in the order in which the structure lists them.", "The heat capacity and the diffusivity too are the vibrations' alone.", "The supercells' electrons are smeared by 0.2 eV, which weakens any anomaly that comes from the Fermi surface.", "Wavevectors q are in the reciprocal axes of the conventional cell.", "The values leave out spin–orbit coupling.", "The remaining notes are on the crystal's structure and ground state.", "Without a U, r²SCAN+rVV10 can turn an insulating sulfide or selenide with moments into a metal, as r²SCAN did GaV₄S₈ in our tests, though most such metals had no gap in HSE06 either.", "r²SCAN+rVV10 can give a metal moments that are too large, or that the real one lacks, and can choose the wrong order."], "structure": {"cell": {"a": 5.903, "b": 3.71, "c": 6.495, "beta": 91.31}, "sites": [["Mn", "1a", 0, 0, 0], ["Sb", "1f", 0, 0.5, 0.5], ["Se", "2m", 0.262, 0, 0.3093], ["Se", "2n", 0.2426, 0.5, 0.8593]], "relaxed_in": "r²SCAN+rVV10", "starting_structure": "a calculated one from the Alexandria database"}, "values": {"conductivity_W_per_m_K": 6.3, "conductivity_by_axis_W_per_m_K": {"a": 1.2, "b": 9.6, "c": 8.2}, "isotopically_pure_conductivity_W_per_m_K": 6.5, "conductivity_in_100_nm_grains_W_per_m_K": 4.3, "conductivity_by_axis_within_one_100_nm_grain_W_per_m_K": {"a": 0.65, "b": 6.8, "c": 5.5}, "frequency_below_which_heat_is_carried_in_100_nm_grains_cm-1": {"50%": 63, "90%": 110}, "percent_of_heat_by_the_lowest_three_branches_in_100_nm_grains": 63, "lattice_thermal_diffusivity_mm2_per_s": 3.8, "isochoric_heat_capacity_MJ_per_m3_K": 1.67, "heat_carriers": {"median_free_path_nm": 35, "median_speed_km_per_s": 2.1, "median_lifetime_ps": 13, "percent_of_heat_capacity_that_carries_half_the_heat": 3.0}, "heat_carriers_along_the_best_direction": {"median_speed_km_per_s": 1.8, "median_lifetime_ps": 13, "percent_of_heat_capacity_that_carries_half_the_heat": 2.3}, "heat_carriers_along_the_worst_direction": {"median_speed_km_per_s": 1.0, "median_lifetime_ps": 40, "percent_of_heat_capacity_that_carries_half_the_heat": 0.22}, "frequency_below_which_heat_is_carried_cm-1": {"50%": 51, "90%": 100}, "percent_of_heat_by_frequency_cm-1": {"0 to 20": 10, "20 to 40": 26, "40 to 60": 21, "60 to 80": 20, "80 to 100": 13, "100 to 120": 4, "120 to 140": 1, "over 140": 5}, "percent_of_heat_by_branch": {"1": 14, "2": 24, "3": 32, "4": 14, "5": 8, "6": 2, "7 to 18": 6}, "modes_that_carry_the_most_heat": [{"branch": 3, "at": "q = (0, 0, 1/11)", "equivalent_wavevectors": 2, "frequency_cm-1": 21, "speed_km_per_s": 4.3, "lifetime_ps": 110, "percent_of_heat": 1.6}, {"branch": 3, "at": "q = (1/11, 1/17, 0)", "equivalent_wavevectors": 4, "frequency_cm-1": 24, "speed_km_per_s": 3.9, "lifetime_ps": 58, "percent_of_heat": 1.4}, {"branch": 3, "at": "q = (0, 1/17, 0)", "equivalent_wavevectors": 2, "frequency_cm-1": 22, "speed_km_per_s": 4.1, "lifetime_ps": 79, "percent_of_heat": 1.3}, {"branch": 3, "at": "q = (1/11, 0, 0)", "equivalent_wavevectors": 2, "frequency_cm-1": 12, "speed_km_per_s": 2.2, "lifetime_ps": 240, "percent_of_heat": 1.1}, {"branch": 3, "at": "q = (1/11, 0, −1/11)", "equivalent_wavevectors": 2, "frequency_cm-1": 22, "speed_km_per_s": 3.8, "lifetime_ps": 96, "percent_of_heat": 1.1}, {"branch": 3, "at": "q = (0, 1/17, 1/11)", "equivalent_wavevectors": 4, "frequency_cm-1": 30, "speed_km_per_s": 4.2, "lifetime_ps": 40, "percent_of_heat": 1.1}, {"branch": 3, "at": "q = (1/11, 1/17, 1/11)", "equivalent_wavevectors": 4, "frequency_cm-1": 31, "speed_km_per_s": 4.0, "lifetime_ps": 45, "percent_of_heat": 1.0}, {"branch": 2, "at": "q = (1/11, 1/17, −1/11)", "equivalent_wavevectors": 4, "frequency_cm-1": 18, "speed_km_per_s": 2.4, "lifetime_ps": 93, "percent_of_heat": 0.8}], "heat_capacity_weighted_anharmonic_linewidth_percent_of_frequency": 1.2, "cubic_forces_at_classical_thermal_displacements_percent_of_harmonic": 19, "four_phonon_percent_of_heat_carrying_phonons_scattering": 5, "tunnelling_percent_of_conductivity": 1}, "ground_state": {"method": "r²SCAN+rVV10", "program": "dft", "energy_above_hull_meV_per_atom": 37, "magnetic_order": "ferromagnetic"}, "notes_on_the_results": {"notes": ["In r²SCAN+rVV10 the crystal has no gap, or one of under 0.1 eV. Heat that electrons carry, which is most of a good metal's, is left out, and so is their scattering of phonons. In our test, InAs, InSb and black phosphorus, whose calculated gaps are under 0.1 eV, came within 13% of their measured conductivities. Cu, TiC and θ-TaN came within 15% of the lattice's part in published calculations that have that scattering, but W was 4 times as high. Al was about 2 to 3.5 times as high as published even without it. TiN, HfN, TaC and NbC, which were checked for their high values, were 4 to 9 times as high as published lattice parts.", "The conductivity would be 7% higher without four-phonon scattering, and 8% lower in the relaxation-time approximation.", "Our own correction for the longest sound waves, which phono3py's mesh samples poorly, gives 6% of the conductivity.", "By the fitted force constants, the lowest optical mode at Γ is 79 cm⁻¹, with 61% of its kinetic energy on Se (35% on Se2 and 26% on Se1), 25% on Sb and 14% on Mn; and the lowest mode of the waves that double the cell, at q = (1/2, 0, 0), is 21 cm⁻¹, moving the atoms mostly along b, with 60% of its kinetic energy on Se (31% on Se1 and 29% on Se2), 29% on Sb and 11% on Mn. Under 40 cm⁻¹ the fit can be off by tens of cm⁻¹, and can hide a weak instability. A mode can be low because its atoms are heavy, so these shares needn't show which atom is held most loosely.", "A separate calculation of its harmonic spectrum, by frozen waves, found no imaginary mode at its own wavevectors."]}, "run_times": {"this_property": ["Drawing of randomly displaced supercells: 1 s on 4 vCPUs (AMD EPYC).", "r²SCAN+rVV10 single point, 248 runs (spin-polarised): from 21 s (18 atoms, 48 k-points) to 2.5 min (30 atoms, 42 k-points) on 16 vCPUs, summing to 4.2 h.", "phono3py and FourPhonon, phonon Boltzmann transport with three-phonon scattering and randomly sampled four-phonon processes, after a fit of force constants to given forces (6 atoms, 2,057 three-phonon q-points): 6.9 min on 16 vCPUs (AMD EPYC).", "Together these used 69 vCPU-hours."]}}